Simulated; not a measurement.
{"material": "amorphous SiO₂/largely crystalline HfO₂ with an oxide layer of Ga", "family": "dipole layers between amorphous silica and largely crystalline hafnia", "design": {"dopant": "Ga", "codopant": null, "share": 50}, "added_cations_1e14_per_cm2": {"Ga": 7.26}, "method": "Learned potentials made this structure. NEP89 quenched the two films, and PET-MAD relaxed them, and then, with every mass set to 25 u, melted the middle of the stack at 5000 K, held it at 3200 K for 4.5 ps, cooled it to 1400 K in 9 ps and then to 100 K, and relaxed it. r²SCAN at 500 eV (PAW, Γ point, dipole correction) then relaxed it for up to 12 steps, towards 0.12 eV/Å. Atoms tagged 0 stayed where the potentials put them, and those tagged 2 moved as one body. The undoped stacks' and crystalline oxides' values were calculated beforehand in the DFT code, with the same PAW files. A threshold shift is the vacuum step of a blank, which is the same stack with a layer of HfO₂, less this stack's.", "check_against_measurements": "This method missed its check: for six elements, differences between mean shifts were 0.32 V off, where 0.25 was allowed and predicting no change gives 0.44. That supports a large change's direction, and not its size. The other quantities are unchecked. No measured shift was compared for Ga.", "limits": "There is no silicon channel, gate metal or fixed charge, and the layer was put at the interface by hand. The potentials have no explicit long-range electrostatics. PET-MAD's energies favour large dipoles more than r²SCAN's do, so it probably exaggerates differences between layers. The slab's free faces can set its gap. The melt's height is fixed by an assumed volume for each oxide, which the added thickness mostly repeats.", "note": "This is one small glass. Its step scatters from glass to glass by 0.6 to 1.2 V, depending on the layer, so only the mean of many is a prediction. A state's shares are as the DFT code divides it among the atoms, and another division would give other shares.", "zero_of_the_shifts": "The blank only adds HfO₂ to HfO₂, which should shift nothing, yet its vacuum step lies 0.26 ± 0.05 V from that of the stack with no layer, for an unknown cause. So the zero of these shifts is unsure by about that much, and those from the blank were mostly more negative than the measured ones.", "threshold_shift_of_all_cells_V": {"mean": 0.137, "standard_error": 0.067, "cells": 128, "mean_from_the_stack_with_no_layer": 0.402}, "r2SCAN": {"vacuum_step_hafnia_less_silica_eV": -1.555, "slab_gap_eV": 4.146, "highest_filled_state_shares": {"O": 0.95, "Si": 0.0, "Hf": 0.05, "Ga": 0.0}, "lowest_empty_state_shares": {"O": 0.56, "Si": 0.03, "Hf": 0.19, "Ga": 0.22}, "threshold_shift_V": -0.831, "largest_force_left_eV_per_angstrom": 0.09, "dopants": {"Ga": {"effective_coordination_number": 3.86, "oxygen_bond_angstrom": 1.844, "share_of_its_oxygens_on_Si": 0.36, "share_of_its_oxygens_on_Hf": 0.68}}, "Si_O_Si_bridges": 42, "oxygens_on_one_Si": 12, "O_O_bonds": 0}, "structure_from_the_learned_potentials": {"cell_angstrom": [10.5, 10.5, 29.0], "elements": "O Si Si Si O O O Si O O O Si Si O Si O Si Si Si O Si O O Si O O O Si Si O O O O O Si O O Si O O Si O O O O Si O O Si O O O O Si O Si O O O Si Si O O Si O O O O O O O O Hf O O Hf O O O O Hf O O Hf Hf O Hf O O O Hf O Hf O O O O O Hf O Hf O O O Hf O O Hf O O Hf Hf O O Hf O O O O Hf Hf O O O O Hf O Hf O O Hf O O O Hf O O O Hf O Hf O O Hf O Ga Ga O Ga O O O O Ga O O Ga Ga O O O O Ga Ga", "tags": "11100011111001000110111001011001110001011000001100101011000001110010000121212211121221122211111221212111221211112122221122111122221211222222112111111111111111111111", "positions_angstrom": [[2.343, 3.937, 11.779], [3.667, 3.053, 11.334], [6.529, 7.178, 9.413], [1.159, 3.825, 6.179], [6.919, 7.622, 6.195], [6.469, 1.469, 6.416], [10.139, 3.948, 10.021], [9.488, 2.614, 10.769], [1.969, 7.514, 11.194], [7.31, 10.414, 11.428], [6.492, 1.387, 13.558], [8.874, 3.632, 6.505], [10.361, 4.846, 8.68], [0.971, 5.489, 13.201], [3.841, 4.795, 5.983], [1.033, 4.197, 7.766], [7.846, 0.888, 7.094], [7.161, 0.972, 10.173], [4.074, 0.281, 10.166], [4.77, 3.497, 5.584], [7.889, 6.098, 11.778], [9.962, 1.184, 10.129], [3.761, 9.653, 11.288], [8.081, 8.376, 7.079], [1.217, 0.791, 8.416], [8.214, 4.599, 12.279], [1.856, 8.238, 7.597], [3.521, 8.958, 14.174], [0.434, 0.017, 9.606], [8.982, 2.022, 6.798], [10.392, 9.069, 9.049], [4.712, 2.989, 12.556], [5.552, 7.746, 10.614], [6.633, 6.636, 12.677], [2.26, 1.358, 7.313], [3.602, 4.779, 7.582], [3.718, 9.927, 8.807], [7.462, 0.134, 13.047], [2.317, 4.683, 5.391], [7.856, 2.388, 10.645], [5.477, 2.593, 13.936], [7.567, 8.204, 8.638], [1.594, 2.268, 6.165], [10.159, 4.002, 5.553], [4.715, 6.122, 5.661], [6.066, 3.047, 6.467], [4.144, 5.991, 12.154], [5.541, 0.939, 9.99], [0.318, 7.854, 8.072], [0.245, 6.421, 8.846], [1.266, 10.082, 10.917], [8.157, 9.908, 6.538], [6.48, 3.801, 14.554], [4.162, 3.597, 8.525], [10.079, 2.716, 12.271], [5.212, 7.194, 12.155], [7.372, 3.883, 5.943], [3.384, 2.216, 8.126], [7.768, 0.681, 8.679], [3.17, 9.232, 7.43], [5.41, 7.195, 6.671], [4.197, 3.929, 10.08], [7.472, 6.098, 10.193], [2.272, 9.043, 11.607], [5.585, 6.609, 8.186], [2.811, 0.039, 6.537], [3.239, 1.588, 10.776], [9.612, 7.793, 6.952], [8.996, 4.578, 7.827], [4.389, 8.449, 6.739], [5.712, 3.369, 8.039], [4.667, 8.24, 13.306], [4.227, 0.032, 23.181], [8.912, 5.714, 14.835], [5.699, 0.033, 21.796], [2.769, 0.035, 19.427], [2.934, 8.79, 23.553], [8.219, 7.032, 21.601], [1.353, 2.401, 14.306], [4.656, 5.507, 16.224], [2.584, 1.668, 15.713], [8.222, 3.532, 21.602], [6.378, 3.239, 17.837], [4.227, 3.533, 23.183], [6.811, 5.286, 22.087], [2.956, 7.055, 18.194], [6.309, 4.586, 16.484], [5.694, 7.034, 21.793], [0.128, 1.782, 23.604], [0.127, 8.784, 23.606], [7.548, 7.071, 19.113], [7.043, 5.283, 20.008], [7.706, 3.495, 19.303], [4.35, 9.358, 19.361], [7.852, 5.496, 17.389], [2.973, 0.034, 21.595], [5.375, 8.782, 23.609], [1.593, 8.874, 19.924], [9.479, 3.532, 23.184], [4.408, 1.404, 19.645], [1.56, 5.287, 22.082], [10.323, 7.783, 14.963], [4.385, 2.428, 15.12], [1.51, 5.3, 19.899], [1.564, 1.785, 22.08], [0.443, 7.036, 21.791], [1.908, 2.854, 17.117], [6.814, 1.783, 22.089], [1.903, 2.048, 19.81], [6.144, 0.153, 17.368], [5.994, 0.074, 19.396], [9.516, 6.616, 16.654], [5.699, 3.534, 21.796], [5.604, 6.921, 18.483], [1.563, 8.785, 22.079], [0.448, 0.034, 21.79], [0.125, 5.284, 23.606], [5.372, 5.284, 23.609], [7.108, 9.44, 14.088], [0.882, 3.818, 18.51], [9.477, 7.034, 23.183], [8.225, 0.027, 21.603], [4.186, 4.646, 19.433], [5.308, 8.476, 16.26], [6.97, 8.856, 19.933], [7.34, 9.489, 16.065], [2.971, 3.535, 21.599], [9.482, 0.031, 23.182], [8.185, 5.286, 23.557], [8.188, 1.785, 23.558], [9.934, 1.22, 14.762], [2.931, 5.289, 23.552], [1.101, 0.143, 15.5], [7.021, 1.737, 19.995], [6.812, 8.783, 22.086], [2.967, 7.043, 21.597], [0.446, 3.536, 21.791], [2.935, 1.786, 23.552], [4.224, 7.035, 23.181], [5.375, 1.783, 23.609], [0.965, 7.138, 18.998], [9.517, 6.864, 19.018], [8.185, 8.783, 23.559], [4.16, 6.545, 19.682], [3.898, 10.388, 14.878], [8.294, 4.129, 14.004], [10.014, 6.643, 13.581], [9.029, 0.444, 13.249], [4.5, 10.047, 16.665], [3.02, 0.301, 17.395], [9.557, 3.256, 18.75], [8.064, 8.025, 17.162], [9.173, 7.051, 12.058], [0.963, 3.602, 12.996], [9.148, 2.966, 15.034], [0.491, 8.148, 17.334], [3.64, 3.016, 19.907], [2.368, 5.93, 12.001], [8.816, 0.232, 16.068], [0.509, 5.463, 17.416], [2.852, 8.058, 15.432], [2.187, 9.154, 13.244], [1.107, 8.835, 15.769], [4.129, 7.129, 16.708]]}, "structure_after_r2SCAN": {"cell_angstrom": [10.5, 10.5, 29.0], "elements": "O Si Si Si O O O Si O O O Si Si O Si O Si Si Si O Si O O Si O O O Si Si O O O O O Si O O Si O O Si O O O O Si O O Si O O O O Si O Si O O O Si Si O O Si O O O O O O O O Hf O O Hf O O O O Hf O O Hf Hf O Hf O O O Hf O Hf O O O O O Hf O Hf O O O Hf O O Hf O O Hf Hf O O Hf O O O O Hf Hf O O O O Hf O Hf O O Hf O O O Hf O O O Hf O Hf O O Hf O Ga Ga O Ga O O O O Ga O O Ga Ga O O O O Ga Ga", "tags": "11100011111001000110111001011001110001011000001100101011000001110010000121212211121221122211111221212111221211112122221122111122221211222222112111111111111111111111", "positions_angstrom": [[2.491, 3.879, 11.783], [3.794, 2.994, 11.318], [6.574, 7.133, 9.38], [1.159, 3.825, 6.179], [6.919, 7.622, 6.195], [6.469, 1.469, 6.416], [10.174, 3.925, 10.012], [9.539, 2.609, 10.795], [2.158, 7.427, 11.092], [7.428, 10.302, 11.331], [6.706, 1.262, 13.458], [8.874, 3.632, 6.505], [10.361, 4.846, 8.68], [1.138, 5.463, 13.131], [3.841, 4.795, 5.983], [1.033, 4.197, 7.766], [7.846, 0.888, 7.094], [7.212, 0.935, 10.173], [4.133, 0.261, 10.153], [4.77, 3.497, 5.584], [8.017, 6.008, 11.657], [10.039, 1.165, 10.205], [3.875, 9.616, 11.266], [8.081, 8.376, 7.079], [1.217, 0.791, 8.416], [8.318, 4.502, 12.134], [1.856, 8.238, 7.597], [3.684, 8.887, 14.035], [0.47, -0.002, 9.612], [8.982, 2.022, 6.798], [10.392, 9.069, 9.049], [4.909, 2.884, 12.468], [5.633, 7.679, 10.601], [6.811, 6.558, 12.612], [2.26, 1.358, 7.313], [3.602, 4.779, 7.582], [3.718, 9.927, 8.807], [7.665, 0.014, 12.933], [2.317, 4.683, 5.391], [7.914, 2.332, 10.683], [5.713, 2.486, 13.826], [7.567, 8.204, 8.638], [1.594, 2.268, 6.165], [10.159, 4.002, 5.553], [4.715, 6.122, 5.661], [6.066, 3.047, 6.467], [4.308, 5.891, 12.182], [5.593, 0.932, 10.011], [0.318, 7.854, 8.072], [0.245, 6.421, 8.846], [1.374, 9.998, 10.857], [8.157, 9.908, 6.538], [6.723, 3.686, 14.406], [4.162, 3.597, 8.525], [10.164, 2.74, 12.3], [5.375, 7.092, 12.123], [7.372, 3.883, 5.943], [3.384, 2.216, 8.126], [7.768, 0.681, 8.679], [3.17, 9.232, 7.43], [5.41, 7.195, 6.671], [4.257, 3.916, 10.074], [7.534, 6.027, 10.095], [2.398, 8.96, 11.518], [5.585, 6.609, 8.186], [2.811, 0.039, 6.537], [3.293, 1.552, 10.768], [9.612, 7.793, 6.952], [8.996, 4.578, 7.827], [4.389, 8.449, 6.739], [5.712, 3.369, 8.039], [4.852, 8.176, 13.22], [4.662, -0.057, 22.94], [9.148, 5.572, 14.66], [6.135, -0.056, 21.556], [3.155, -0.066, 19.211], [3.37, 8.701, 23.313], [8.655, 6.942, 21.361], [1.559, 2.307, 14.191], [4.933, 5.432, 15.995], [2.837, 1.561, 15.557], [8.658, 3.443, 21.362], [6.641, 3.14, 17.633], [4.662, 3.444, 22.943], [7.247, 5.196, 21.847], [3.294, 6.962, 17.985], [6.589, 4.514, 16.317], [6.13, 6.945, 21.553], [0.563, 1.693, 23.364], [0.563, 8.695, 23.366], [7.924, 6.977, 18.922], [7.443, 5.173, 19.793], [8.069, 3.417, 19.015], [4.74, 9.269, 19.126], [8.212, 5.282, 17.23], [3.409, -0.056, 21.355], [5.81, 8.692, 23.369], [1.976, 8.784, 19.698], [9.914, 3.443, 22.944], [4.801, 1.31, 19.418], [1.996, 5.198, 21.842], [10.488, 7.713, 14.806], [4.646, 2.308, 15.023], [1.894, 5.212, 19.683], [2.0, 1.696, 21.84], [0.878, 6.947, 21.551], [2.279, 2.772, 16.969], [7.25, 1.694, 21.849], [2.3, 1.948, 19.6], [6.489, 0.062, 17.129], [6.383, -0.004, 19.163], [9.84, 6.424, 16.488], [6.134, 3.445, 21.556], [6.003, 6.778, 18.266], [1.999, 8.696, 21.839], [0.884, -0.055, 21.55], [0.561, 5.195, 23.366], [5.808, 5.195, 23.369], [7.351, 9.291, 13.94], [1.239, 3.727, 18.329], [9.912, 6.944, 22.943], [8.66, -0.062, 21.363], [4.556, 4.556, 19.188], [5.574, 8.385, 16.095], [7.372, 8.782, 19.7], [7.643, 9.309, 15.9], [3.407, 3.446, 21.359], [9.917, -0.058, 22.942], [8.621, 5.196, 23.317], [8.623, 1.696, 23.318], [10.156, 1.125, 14.599], [3.367, 5.2, 23.312], [1.326, 0.061, 15.367], [7.436, 1.645, 19.742], [7.248, 8.694, 21.846], [3.403, 6.953, 21.357], [0.882, 3.446, 21.551], [3.371, 1.697, 23.312], [4.659, 6.946, 22.941], [5.811, 1.694, 23.369], [1.313, 7.046, 18.807], [9.878, 6.652, 18.793], [8.621, 8.693, 23.319], [4.536, 6.453, 19.438], [4.11, 10.313, 14.688], [8.545, 3.972, 13.839], [10.156, 6.589, 13.417], [9.233, 0.354, 13.084], [4.835, 10.002, 16.432], [3.35, 0.212, 17.196], [9.926, 3.111, 18.502], [8.38, 7.843, 16.986], [9.324, 6.941, 11.88], [1.116, 3.578, 12.984], [9.346, 2.843, 14.97], [0.769, 8.017, 17.157], [4.028, 2.921, 19.642], [2.546, 5.862, 11.943], [9.1, 0.065, 15.891], [0.886, 5.327, 17.182], [3.056, 7.979, 15.288], [2.312, 9.04, 13.157], [1.293, 8.755, 15.591], [4.358, 7.045, 16.444]]}, "run_times": ["melt and quench of 2 cells with the learned potential PET-MAD, 64 runs (164 atoms): 2,658 to 6,344 s each on 4 vCPUs (AMD EPYC, Intel Xeon).", "r²SCAN relaxation, 128 runs (164 atoms): 89 to 1,094 s each on 16 vCPUs (AMD EPYC, Intel Xeon).", "HSE06 single point, 4 runs (164 atoms): 358 to 728 s each on 16 vCPUs (AMD EPYC, Intel Xeon)."]}